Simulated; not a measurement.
{"formula": "SiTe2", "space_group": "P-3m1", "property": "a calculation that gave no result", "of": {"calculation": "a search for hops corrected by DFT", "settings": {"ion": "Te", "by": "vacancy", "directions": 1}}, "method": {"name": "a search for hops corrected by DFT, for the crystal as relaxed in r²SCAN+rVV10", "program": "UPET 0.3.1, and the DFT code"}, "notes": ["The remaining notes are on the crystal's structure and ground state.", "A real form can lie above another if it is made at high pressure or temperature. DFT can also misrank two forms, as r²SCAN puts rutile above anatase, and hcp Co above bcc."], "structure": {"cell": {"a": 3.788, "c": 6.74}, "sites": [["Si", "1a", 0, 0, 0], ["Te", "2d", "1/3", "2/3", 0.2386]], "relaxed_in": "r²SCAN+rVV10", "starting_structure": "a calculated one from the Materials Project"}, "ground_state": {"method": "r²SCAN+rVV10", "program": "dft", "energy_above_hull_meV_per_atom": 121, "magnetic_order": "none"}, "notes_on_the_results": {"notes": ["No barrier is given for Te by vacancies, since one candidate hop's saddle wasn't reached or wasn't sought, and the learned potential's rough energy halfway along it, 0.54 eV in this supercell, leaves open that this hop gives a lower path, once 0.32 eV is allowed for that energy's error. The search ran in the learned potential PET-MAD, in a supercell of 54 atoms that repeats every 11.4 Å, with the crystal's lattice held. The vacancy is neutral, since the crystal is a metal. As the potential relaxes it in this supercell, without DFT, the vacancy is split, with one Te between two empty sites that lie 3.79 Å apart (that Te has 1 Si at 2.50 Å and 1 Te at 2.83 Å). It is 0.08 eV higher on a single site. In r²SCAN+rVV10, the plain vacancy is the lowest, and the split vacancy is 0.09 eV higher. Energies are counted from the vacancy's lowest form, and the potential's values, in the same supercell, are in brackets. Those values, all of the potential's other figures below and the lengths of the hops come from structures that the potential relaxed and DFT didn't. The potential's figures are counted from its own lowest form, which it puts 0.08 eV below the one that is lowest in r²SCAN+rVV10. The vacancy's hops calculated in r²SCAN+rVV10 are one from the plain vacancy to the split vacancy, of 1.91 Å, with its saddle at 0.35 eV (0.32); one from the plain vacancy to the plain vacancy, of 3.89 Å, at 0.64 eV (0.58); one from the plain vacancy to the split vacancy, in which 2 atoms move, but not in step, by 3.89 and 1.91 Å, at 0.64 eV (0.59). The potential's own energies, on structures that it relaxed and DFT didn't, give 0.32 eV in this supercell. Taken as they stand, DFT's give a path in the ab plane at 0.35 eV. That figure is at best an upper limit, and doesn't count as a value. The potential's own figures are also in doubt, since the vacancy's forms shift against each other by 0.54 eV between supercells of 54 and 324 atoms. Within one search, any second potential only recalculates the energies, with no atom moved, and its figures aren't given here.", "The remaining notes are on the crystal's structure and ground state.", "The crystal lies 121 meV per atom above another structure of this formula, one built by analogy with a form of SiS₂, in space group P2_1/c, whose strongest bonds, judged by their lengths, form a three-dimensional network."]}, "run_times": {"this_calculation": ["The learned potential PET-MAD, relaxations and nudged elastic bands for a vacancy's hops, then single points of the smaller cell in PET-OMat (53 atoms, at least 9 paths, minima and saddles relaxed again with 323 atoms): 60 min on 16 vCPUs (AMD EPYC).", "The learned potential PET-MAD, finite-difference Hessian to precondition DFT's steps, 5 runs (53 atoms): 32 to 45 s each on 4 vCPUs, summing to 3.2 min.", "r²SCAN+rVV10 single point, 8 runs (53 atoms, 36 k-points): 34 s to 1.8 min each on 16 vCPUs (AMD EPYC), summing to 11 min.", "r²SCAN+rVV10 single point, 3 runs (53 atoms, 36 k-points): 53 to 84 s each on 16 vCPUs (AMD EPYC), summing to 3.5 min.", "Together these used 20 vCPU-hours."]}}